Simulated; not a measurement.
{"formula": "Ba2La2ZnW2O12", "space_group": "R-3", "property": "spin–orbit splittings at the band edges", "method": {"name": "r²SCAN with spin–orbit coupling", "program": "dft", "known_error": "In our tests on 11 semiconductors with no atom heavier than tellurium, r²SCAN's split-off energies were typically 5% under the measured ones (in Carrier and Wei, arXiv:cond-mat/0403409), while its gaps are usually too narrow, and its spin splittings have had only one test against measurement (Sakano et al., arXiv:1205.3005)."}, "notes": ["The bands, and so the gap, were made self-consistent with spin–orbit coupling, with no atom moved.", "The crystal has an inversion, which with time reversal keeps every level twofold, so no band's spins are split.", "Coordinates of k are in the reciprocal axes of the conventional cell.", "The remaining notes are on the crystal's structure and ground state.", "In a wide-gap oxide of Ti, V, Nb, Ta, Mo or W, the gap in r²SCAN is typically 0 to 15% below the measured edge of absorption, by our tests."], "structure": {"cell": {"a": 5.697, "c": 27.468}, "sites": [["Ba", "6c", 0, 0, 0.1337], ["La", "6c", 0, 0, 0.293], ["Zn", "3a", 0, 0, 0], ["W", "6c", 0, 0, 0.4184], ["O", "18f", 0.0084, 0.4662, 0.1175], ["O", "18f", 0.0282, 0.4478, 0.295]], "relaxed_in": "r²SCAN", "starting_structure": "a calculated one from the Open Quantum Materials Database"}, "values": {"r²SCAN_gap_without_the_coupling_eV": 3.65, "r²SCAN_gap_with_the_coupling_eV": 3.59, "valence_top_at": "zone-boundary point k = (0, 0.5, 1)", "conduction_bottom_at": "near k = (0.01, 0.51, 0.25)", "valence_spin_splitting_meV": 0, "valence_spin_splitting_coefficient_α_eV_Å": 0, "conduction_spin_splitting_meV": 0, "conduction_spin_splitting_coefficient_α_eV_Å": 0}, "measured": ["Measured: band gap 3.75 eV (powder, diffuse reflectance)."], "ground_state": {"method": "r²SCAN", "program": "dft", "energy_above_hull_meV_per_atom": 4, "magnetic_order": "none"}, "notes_on_the_results": {"notes": ["Without the coupling, neither edge is a threefold level that lies clear of the other bands, so no split-off energy is given."]}, "run_times": {"this_property": ["r²SCAN+SOC single point with band energies (19 atoms, 32 k-points, with a search for the band edges): 7.9 min on 16 vCPUs (AMD EPYC)."]}}